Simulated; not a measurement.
{"formula": "YScZr2P4", "space_group": "P2/m", "property": "relaxed structure and formation energy", "method": {"name": "r²SCAN", "program": "dft", "known_error": "On compounds other than oxides and halides in our tests, it missed measured formation enthalpies by 0.06 eV per atom and volumes by 1.6% on average. Its competing phases and elements may have used any of our builds. Put on one zero, their energies agreed within 0.13 meV per atom in nine of ten, but about one magnetic run in fifty ended in another state."}, "notes": ["A learned potential took the relaxation's first steps, and DFT finished it. No distortion of lower symmetry was looked for, except any that an order of spins or orbitals brings, so the crystal may be unstable against one.", "The hull is built from a list of measured and predicted phases of these elements, in the same method. Most of those were relaxed by a learned potential and then loosely by DFT, which in a few left the potential's cell as it was.", "In our tests the cohesive energies of 22 transition metals missed by 0.4 eV per atom on average, and a compound carries its elements' errors in proportion.", "The states at the Fermi level are averaged over about 0.1 eV.", "A label such as Zr1 counts that element's sites, in the structure's order.", "Our list of phases has no other structure of this formula, so none was compared."], "values": {"formation_energy_eV_per_atom": -1.649, "energy_above_hull_meV_per_atom": 26, "cohesive_energy_eV_per_atom": 5.78, "band_gap_eV": 0.0, "states_at_fermi_level_per_eV_per_atom": 0.4, "unenhanced_sommerfeld_coefficient_mJ_per_K2_per_mol_of_atoms": 0.93, "density_g_per_cm3": 4.68, "volume_Å3_per_atom": 19.54, "magnetic_order": "none", "dimensions_of_bonding": 3, "is_polar": false, "nearest_neighbours_Å": {"Zr–P": 2.64, "Sc–P": 2.7, "Y–P": 2.75}, "neighbours": {"Y": "6 P at 2.75 Å [YP₆ octahedron]", "Sc": "6 P at 2.70 Å [ScP₆ octahedron]", "Zr1": "6 P at 2.69 Å and 6 Zr at 3.80 Å [ZrP₆ octahedron]", "Zr2": "6 P at 2.64 Å and 6 Zr at 3.80 Å [ZrP₆ octahedron]", "P1": "3 Zr (1 at 2.64 and 2 at 2.69 Å), 2 Sc at 2.70 Å and 1 Y at 2.75 Å", "P2": "3 Zr (2 at 2.64 and 1 at 2.69 Å), 1 Sc at 2.70 Å and 2 Y at 2.75 Å"}, "shortest_distances_of_other_pairs_Å": {"Y–Sc": 3.8, "Y–Y": 3.8, "Sc–Sc": 3.8, "Y–Zr": 3.82, "Sc–Zr": 3.82}, "lowest_mixture_of_other_formulas": [{"formula": "ZrP", "space_group": "P6_3/mmc", "share_of_atoms": 0.375, "formation_energy_eV_per_atom": -1.557, "structure_is_from": "the Materials Project"}, {"formula": "Sc2ZrP3", "space_group": "Pnma", "share_of_atoms": 0.375, "formation_energy_eV_per_atom": -1.663, "structure_is_from": "Alexandria"}, {"formula": "YP", "space_group": "Fm-3m", "share_of_atoms": 0.25, "formation_energy_eV_per_atom": -1.872, "structure_is_from": "the Materials Project"}], "energy_above_that_mixture_meV_per_atom": 26}, "structure": {"cell": {"a": 6.573, "b": 3.797, "c": 6.636, "beta": 109.29}, "sites": [["Y", "1a", 0, 0, 0], ["Sc", "1e", 0.5, 0.5, 0], ["Zr", "1f", 0, 0.5, 0.5], ["Zr", "1g", 0.5, 0, 0.5], ["P", "2m", 0.2547, 0, 0.7451], ["P", "2n", 0.2597, 0.5, 0.2598]], "relaxed_in": "r²SCAN", "before_relaxation": {"source": "a calculated one from the Alexandria database", "space_group": "P2/m", "cell": {"a": 6.575, "b": 3.794, "c": 6.65, "beta": 109.3}, "sites": [["Y", "1a", 0, 0, 0], ["Sc", "1e", 0.5, 0.5, 0], ["Zr", "1f", 0, 0.5, 0.5], ["Zr", "1g", 0.5, 0, 0.5], ["P", "2m", 0.2553, 0, 0.746], ["P", "2n", 0.2597, 0.5, 0.2592]]}}, "notes_on_the_results": {"notes": ["Through its 6 P, Y shares edges with 2 Y, 4 Sc and 6 Zr, and corners with 6 Zr. Through its 6 P, Sc shares edges with 4 Y, 2 Sc and 6 Zr, and corners with 6 Zr. Through its 6 P, Zr1 shares edges with 4 Y, 2 Sc and 6 Zr, and corners with 6 Sc. Through its 6 P, Zr2 shares edges with 2 Y, 4 Sc and 6 Zr, and corners with 6 Y.", "The formation energy is relative to hcp Y (ferromagnetic in r²SCAN, unlike the real metal; the moments lower that metal by about 40 meV per Y atom), hcp Sc (ferromagnetic in r²SCAN, unlike the real metal; the moments lower that metal by about 40 meV per Sc atom), ω-Zr (lower in r²SCAN than its usual form) and black P (measured enthalpies usually start from red P or else from white P, which lies higher).", "No lower state came from starting with parallel or opposed spins."]}, "run_times": {"relaxation_and_ground_state": ["The learned potential PET-MAD, first guess at the structure, which DFT may not use (8 atoms): 15 s on 4 vCPUs (AMD EPYC).", "r²SCAN single point, 8 runs (8 atoms): from 9 s (54 k-points, spin-polarised) to 19 s (224 k-points, spin-polarised, light settings) on 4 vCPUs (AMD EPYC), summing to 1.9 min.", "r²SCAN single point, 5 runs: from 10 s (8 atoms, 616 k-points) to 18 s (16 atoms, 120 k-points, spin-polarised, light settings) on 16 vCPUs (AMD EPYC), summing to 71 s.", "r²SCAN relaxation, 2 runs (8 atoms, 4 steps): 10 s (240 k-points) and 17 s (616 k-points) on 16 vCPUs (AMD EPYC).", "r²SCAN single point with band energies (8 atoms, 294 k-points, bands at 394 k-points): 9 s on 16 vCPUs (AMD EPYC).", "Together these used 37 vCPU-minutes."]}}